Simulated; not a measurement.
{"formula": "GaAl3N4", "space_group": "Pm", "property": "second-order optical susceptibility", "method": {"name": "r²SCAN perturbation theory to third order, for the electrons at low frequency with the ions held", "program": "The DFT code for the response and 0.2.0 for the crystal's structure, with our own scripts for the figures over directions", "known_error": "In our tests on 17 crystals with gaps over 1.5 eV in r²SCAN, a main entry was typically 15% from the one measured with infrared light and at worst 3 times it, in NaNO₂, and small entries were far rougher."}, "notes": ["The response has local fields but no excitons, and keeps r²SCAN's own gap, which is about 4.2 eV on its k-mesh, though a mesh can miss the band edges.", "d is half of χ⁽²⁾, in Voigt's notation with x, y and z along a, b and c. Symmetry, and Kleinman's at low frequency, gives the entries that aren't listed, and all change sign in the inverted crystal.", "A powder's d is Kurtz and Perry's root mean square over orientations, which ignores phase matching. The largest d is a size, without its sign.", "The remaining notes are on the crystal's structure and ground state.", "The gap in r²SCAN is typically 20 to 30% too narrow, by our tests."], "values": {"powder_d_pm_per_V": 1.04, "largest_d_with_pump_and_harmonic_polarised_alike_pm_per_V": 1.64, "light_polarised_for_that_d": "at θ = 84° from z and φ = 0° from x", "d_pm_per_V": {"d11": -1.63, "d32": -0.68, "d33": 0.64, "d13": -0.48, "d12": -0.41, "d31": -0.07}, "refractive_indices_for_light_polarised": {"along b": 2.108, "along c": 2.109, "along a": 2.147}, "miller_ratio_pm_per_V": 0.024}, "structure": {"cell": {"a": 5.038, "b": 3.125, "c": 5.41, "beta": 90.04}, "sites": [["Ga", "1a", 0, 0, 0], ["Al", "1a", 0.4985, 0, 0.3346], ["Al", "1b", 0.4988, 0.5, 0.8313], ["Al", "1b", 0.9993, 0.5, 0.4989], ["N", "1a", 0.3889, 0, 0.9999], ["N", "1a", 0.8762, 0, 0.3403], ["N", "1b", 0.3769, 0.5, 0.4991], ["N", "1b", 0.8742, 0.5, 0.8255]], "relaxed_in": "r²SCAN", "starting_structure": "a calculated one from the Materials Project"}, "ground_state": {"method": "r²SCAN", "program": "dft", "energy_above_hull_meV_per_atom": 4, "magnetic_order": "none"}, "notes_on_the_results": {"notes": ["Miller's ratio is the powder's d over the cube of the mean linear susceptibility. The run bounds its own numerical error at 0.01 pm/V in an entry of d, which leaves out the errors of the cutoff and the PAW data.", "The structure was relaxed with older ones."]}, "run_times": {"this_property": ["r²SCAN DFPT Raman tensors and χ⁽²⁾ with their ground state (8 atoms, 45 k-points, further k-points of its own for the field's response): 31 s on 16 vCPUs (Intel Xeon)."]}}